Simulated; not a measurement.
{"formula": "YbCoH3", "space_group": "Pm-3m", "property": "Bader charges", "method": {"name": "r²SCAN, with Bader's analysis of the density", "program": "our DFT code", "known_error": "In our tests on over 100 crystals, our DFT code's and VASP's mean charges of an element differed by 0.01 e in the median, and by about 0.3 e at most, in perchlorates, where our DFT code's match a calculation with all the electrons."}, "notes": ["A Bader charge is not an oxidation state: in a salt it's usually smaller, and in an alloy it also counts how the atoms share the space.", "Our own script averages the atoms' charges, and gives any maximum of the density on a bond between two like atoms of a non-metal or metalloid to those atoms.", "The values leave out spin–orbit coupling.", "The remaining notes are on the crystal's structure and ground state.", "r²SCAN binds trivalent Yb too weakly, by about 0.6 eV for each Yb atom beyond its usual error, and divalent YbCl₂ by 0.4, in our tests against measurement.", "r²SCAN puts ytterbium's filled 4f states too high, so the real gap may be much wider than r²SCAN's.", "The ground state's two gaps alone don't show whether spin–orbit coupling has inverted the bands.", "With spin–orbit coupling a gap in r²SCAN is usually too narrow, unless the bands are inverted, so it needn't be nearer the real one than the gap without.", "r²SCAN can choose the wrong magnetic order, or give one to a crystal that really has none.", "r²SCAN puts the magnetic metals Cr, Fe and Co too low in energy beside many of their compounds, so this crystal's energy above the hull may be too high."], "structure": {"cell": {"a": 3.506}, "sites": [["Yb", "1a", 0, 0, 0], ["Co", "1b", 0.5, 0.5, 0.5], ["H", "3c", 0, 0.5, 0.5]], "relaxed_in": "r²SCAN", "starting_structure": "a guess, made by putting other elements into a known structure and scaling its cell"}, "values": {"mean_charges_e": {"Yb": 1.45, "Co": 0.17, "H": -0.54}, "mean_basin_volumes_Å3": {"Yb": 14.5, "Co": 11.9, "H": 5.6}}, "ground_state": {"method": "r²SCAN", "program": "our DFT code", "energy_above_hull_meV_per_atom": 2, "magnetic_order": "antiferromagnetic"}, "run_times": {"this_property": ["Our DFT code, r²SCAN single point with Bader charges (10 atoms, 432 k-points, spin-polarised): 21 s on 4 vCPUs (Intel Xeon)."]}}